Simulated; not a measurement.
{"molecule": "Ge(NH2)4", "what": "How tetraaminogermane ionises, takes up an electron and breaks into ions, in the gas", "formula": "H8GeN4", "ligands": {"NH2": "amido"}, "about": "Each species is calculated as one molecule in vacuum, in its lowest form found. Molecules are chosen to fill series, and some have never been made.", "series": ["The ions of M(NH2)4, in the gas", "The ions of Ge(NH2)3X, in the gas", "The ions of GeX4, in the gas", "The ions of GeH₄₋ₙ(NH2)ₙ, in the gas", "The ions of GeMe₄₋ₙ(NH2)ₙ, in the gas", "The ions of GeF₄₋ₙ(NH2)ₙ, in the gas", "The ions of GeCl₄₋ₙ(NH2)ₙ, in the gas", "The ions of Ge(NH2)ₙ, in the gas", "Ions by the loss of NH2 from M(NH2)4, in the gas", "Ions by the loss of NH2 from Ge(NH2)3X, in the gas", "Ions by the loss of X from Ge(NH2)3X, in the gas", "Ions by the loss of X from GeX4, in the gas", "Ions by the loss of NH2 from GeH₄₋ₙ(NH2)ₙ, in the gas", "Ions by the loss of NH2 from GeMe₄₋ₙ(NH2)ₙ, in the gas", "Ions by the loss of NH2 from GeF₄₋ₙ(NH2)ₙ, in the gas", "Ions by the loss of NH2 from GeCl₄₋ₙ(NH2)ₙ, in the gas", "Ions by the loss of NH2 from Ge(NH2)ₙ, in the gas"], "method": {"program": "PySCF 2.15.1, with density fitting. Our own code converges most of its orbitals, by direct minimisation, moves the atoms, and does some of its sums in a faster order.", "structures": "Relaxed in ωB97X-D3(BJ) and def2-TZVP (def2-SVP on C and H past 12 atoms), with core potentials beyond Kr, and with diffuse s and p functions for an anion. Differences of its forces gave the harmonic vibrations. Hirshfeld's charges and spins rest on spherical, spin-restricted Hartree–Fock atoms in their ground configurations, with fractional fillings.", "search": "A neutral's shapes, conformers and spins were searched with the learned potential OrbMol-v2, and then with DFT. Each ion was relaxed in its likely spins, first in def2-SVP, from the neutral's structure, from forms that the potential proposed and, with up to 8 atoms, from stretched and bent ones. It's the lowest form that any start reached, even if its bonds changed. Other isomers weren't searched for, and may lie lower.", "energies": "Differences of single points on those structures, with all electrons and scalar relativity (X2C), in x2c-TZVPPall with diffuse s, p and d functions (on H, x2c-TZVPall with a diffuse s). Each electronic state is the lowest found in ωB97X-D3(BJ), and the other methods start from it. Open shells are unrestricted, and so is a singlet where that was found to lower it. The main method is ωB97M-V, whose VV10 term is added after convergence, and B2GP-PLYP is a double hybrid. Each species has the spin that is lowest in ωB97M-V, unless all three other functionals put another lower. PBE0, and r²SCAN more so, tend to spread a hole or an extra electron too widely, which makes such ions too stable. An anion counts only if it holds its electron, in ωB97M-V and at its own structure, since the energy of one that doesn't depends on the basis.", "CCSD(T)": "On BHandHLYP's determinant of the same state, in x2c-QZVPPall with diffuse s to f functions (on H, x2c-TZVPPall with diffuse s and p). The empty orbitals are cut to the natural ones with fillings over about 10⁻⁴, and MP2 adds the rest. The valence is correlated, with the outer core of groups 1 to 12 and the filled d shell of groups 13 and 14. It isn't extrapolated to a complete basis.", "shared_terms": "Every method's value includes the same spin–orbit shift, from two-component X2C with Boettger's screening, in a split-valence basis, with 30% exact and 70% non-collinear Slater exchange, whose spin part is scaled where a transition metal's spin would otherwise change. In tests that scaling itself lowered a state by up to 0.14 eV (2% of an ionisation energy), and which states had it isn't recorded. The shift can also miss much of a degenerate level's lowering, which matters most in small radicals of heavy metals. Adiabatic values and thresholds are for 0 K, with the same unscaled zero-point energies. Vertical ones have none. An affinity is positive where the anion lies below the neutral.", "neutrals_whose_search_was_refined_in_PBE0-D3(BJ)_in_dft": ["Ge(NH2)4", "Ge(NH2)3", "NH2"]}, "checks_against_measurements": ["On 58 measured vertical ionisation energies of main-group molecules (all closed-shell, and mostly halides, hydrides and organics), ωB97M-V is off by a mean of 0.14 eV (1.3%), which passes the limit of 3% that was set beforehand, as do its trends. It had no case like this one, so this counts as unchecked.", "On 34 measured adiabatic ionisation energies of main-group molecules (mostly small hydrides, halides and alkyls, and none of Ga, In, Sn or Zn), ωB97M-V is off by a mean of 0.16 eV (1.6%), which passes the limit of 3% that was set beforehand, as do its trends. It had no case like this one, so this counts as unchecked.", "On 16 measured thresholds of dissociative ionisation (of halomethanes, three hydrides and three carbonyls), ωB97M-V is off by a mean of 0.25 eV (2.1%), which passes the limit of 3% that was set beforehand, as do its trends. It had no case like this one, so this counts as unchecked.", "Vertical affinities and the other thresholds have no check of their own."], "check_of_the_search": "120 of these molecules, of up to 25 atoms, were drawn at random and calculated again from other starts, with twice the search. Of 63 main-group ones, 59 kept their ionisation energies and adiabatic affinity within 0.05 eV (about 0.5% of an ionisation energy), and in 1 a value changed by over 0.2 eV or only one search found the ion. Of 57 with a transition metal, 54 kept their ionisation energies and adiabatic affinity within 0.05 eV (about 0.5% of an ionisation energy), and in none a value changed by over 0.2 eV or only one search found the ion.", "check_in_a_second_code": "Psi4 1.11 repeated ωB97M-V's single points for 56 small molecules drawn at random, from its own first guess and with no search for the electronic state. Of 99 adiabatic ionisation energies and affinities, 88 agree within 0.02 eV (about 0.2% of an ionisation energy, or 1% of an affinity), and 9 differ by over 0.1 eV. In 8 of those Psi4's total energies are the higher, as they would be if it stopped in a higher state. The median difference is 0.3 meV. ", "ionisation": {"vertical_ionisation_energy": {"eV": {"ωB97M-V": 9.28, "PBE0-D3(BJ)": 8.78, "r²SCAN-D4": 8.42, "B2GP-PLYP-D3(BJ)": 9.07, "CCSD(T)": 9.33}, "agreement": "They agree on its sign, and span 0.91 eV (10% of ωB97M-V's).", "of_which_eV": {"spin–orbit": 0.0}}, "adiabatic_ionisation_energy": {"eV": {"ωB97M-V": 8.58, "PBE0-D3(BJ)": 8.32, "r²SCAN-D4": 8.19, "B2GP-PLYP-D3(BJ)": 8.53, "CCSD(T)": 8.69}, "agreement": "They agree on its sign, and span 0.50 eV (6% of ωB97M-V's).", "of_which_eV": {"zero-point": -0.06, "spin–orbit": 0.0}}, "the_ion's_relaxation_from_the_neutral's_structure_in_ωB97M-V_eV": -0.65, "the_orbital_that_is_emptied_in_ωB97M-V": {"percent_on": {"N 2p": 98}, "rms_radius_Å": 2.1, "without_that_electron_it_is_a": "doublet"}}, "attachment": {"notes": ["At the neutral's structure, Ge(NH2)4⁻ isn't bound in these calculations, so no vertical affinity is given.", "No form of Ge(NH2)4⁻ was found that holds its electron and lies less than 1 eV above Ge(NH2)4, in ωB97X-D3(BJ) and without zero-point energy."]}, "breaking": {"a_threshold_is": "The least energy that an electron has to bring, for two parts at rest in their lowest forms. An ion can appear later than that, since no barrier or rate of breaking is calculated, and attachment happens only at the molecule's resonances, which aren't calculated either. A negative threshold means that the step gives out energy. To break a bond into neutrals or an ion pair, an electron usually has to excite the molecule first, which can take several eV more than the energy given. Only the breaks that are listed were calculated, and another, such as one within a ligand or the loss of H2 or HX, may need less.", "breaks": [{"parts": [{"species": "Ge(NH2)3", "name": "triamidogermanium", "spins": {"Ge(NH2)3": "doublet", "Ge(NH2)3⁺": "singlet", "Ge(NH2)3⁻": "singlet"}, "in_ωB97M-V_eV": {"adiabatic ionisation energy": 6.03, "adiabatic electron affinity": 1.54}}, {"species": "NH2", "name": "amino radical", "spins": {"NH2": "doublet", "NH2⁺": "triplet", "NH2⁻": "singlet"}, "in_ωB97M-V_eV": {"adiabatic ionisation energy": 11.11, "adiabatic electron affinity": 0.67}}], "thresholds": [{"bond dissociation energy at 0 K": "Ge(NH2)4 → Ge(NH2)3 + NH2", "eV": {"ωB97M-V": 3.76, "PBE0-D3(BJ)": 3.61, "r²SCAN-D4": 3.46, "B2GP-PLYP-D3(BJ)": 3.76, "CCSD(T)": 3.86}, "agreement": "They agree on its sign, and span 0.40 eV (11% of ωB97M-V's).", "of_which_eV": {"zero-point": -0.21, "spin–orbit": 0.0}}, {"dissociative ionisation": "e⁻ + Ge(NH2)4 → Ge(NH2)3⁺ + NH2 + 2 e⁻", "eV": {"ωB97M-V": 9.79, "PBE0-D3(BJ)": 9.69, "r²SCAN-D4": 9.66, "B2GP-PLYP-D3(BJ)": 9.77, "CCSD(T)": 9.88}, "agreement": "They agree on its sign, and span 0.22 eV (2% of ωB97M-V's).", "of_which_eV": {"zero-point": -0.19, "spin–orbit": 0.0}, "dissociation_energy_of_Ge(NH2)4⁺_into_these_in_ωB97M-V_eV": 1.21}, {"dissociative ionisation": "e⁻ + Ge(NH2)4 → Ge(NH2)3 + NH2⁺ + 2 e⁻", "eV": {"ωB97M-V": 14.87, "PBE0-D3(BJ)": 14.7, "r²SCAN-D4": 14.54, "B2GP-PLYP-D3(BJ)": 14.84, "CCSD(T)": 14.99}, "agreement": "They agree on its sign, and span 0.45 eV (3% of ωB97M-V's).", "of_which_eV": {"zero-point": -0.27, "spin–orbit": 0.0}, "dissociation_energy_of_Ge(NH2)4⁺_into_these_in_ωB97M-V_eV": 6.29}, {"dissociative attachment": "e⁻ + Ge(NH2)4 → Ge(NH2)3⁻ + NH2", "eV": {"ωB97M-V": 2.23, "PBE0-D3(BJ)": 2.23, "r²SCAN-D4": 2.1, "B2GP-PLYP-D3(BJ)": 2.3, "CCSD(T)": 2.3}, "agreement": "They agree on its sign, and span 0.20 eV (9% of ωB97M-V's).", "of_which_eV": {"zero-point": -0.25, "spin–orbit": 0.0}}, {"dissociative attachment": "e⁻ + Ge(NH2)4 → Ge(NH2)3 + NH2⁻", "eV": {"ωB97M-V": 3.09, "PBE0-D3(BJ)": 3.07, "r²SCAN-D4": 2.92, "B2GP-PLYP-D3(BJ)": 3.12, "CCSD(T)": 3.14}, "agreement": "They agree on its sign, and span 0.22 eV (7% of ωB97M-V's).", "of_which_eV": {"zero-point": -0.22, "spin–orbit": 0.0}}, {"ion pair": "e⁻ + Ge(NH2)4 → Ge(NH2)3⁺ + NH2⁻ + e⁻", "eV": {"ωB97M-V": 9.12, "PBE0-D3(BJ)": 9.15, "r²SCAN-D4": 9.13, "B2GP-PLYP-D3(BJ)": 9.13, "CCSD(T)": 9.15}, "agreement": "They agree on its sign, and span 0.03 eV (0% of ωB97M-V's).", "of_which_eV": {"zero-point": -0.2, "spin–orbit": 0.0}}]}], "notes": ["In ωB97M-V the lowest dissociative ionisation here is e⁻ + Ge(NH2)4 → Ge(NH2)3⁺ + NH2 + 2 e⁻, at 9.79 eV. It's the lowest in the other methods too.", "In ωB97M-V the lowest dissociative attachment here is e⁻ + Ge(NH2)4 → Ge(NH2)3⁻ + NH2, at 2.23 eV. It's the lowest in the other methods too."]}, "structures": [{"species": "Ge(NH2)4", "spin": "singlet", "in_ωB97X-D3(BJ)": {"parts": [{"part": "Ge", "count": 1, "Hirshfeld_charge_e": 0.53}, {"part": "NH2", "count": 4, "distances_Å": {"Ge–N": 1.83}, "Hirshfeld_charge_e": -0.13}], "angles_degrees": {"N–Ge–N": [103, 123]}, "zero_point_energy_eV": 2.839, "atoms_Å": "Ge 0.000 0.000 0.000; N 0.398 0.856 1.567; H -0.319 0.814 2.278; H 1.296 0.625 1.971; N 1.486 0.301 -1.025; H 1.786 1.265 -1.081; H 1.463 -0.106 -1.950; N -1.657 0.656 -0.415; H -1.743 1.662 -0.394; H -2.065 0.294 -1.267; N -0.229 -1.811 -0.125; H -1.021 -2.184 0.380; H 0.594 -2.366 0.068"}}, {"species": "Ge(NH2)4⁺", "spin": "doublet", "⟨S²⟩_in_ωB97M-V": 0.76, "starts_relaxed": {"by the learned potential": 34, "by DFT": 3}, "in_ωB97X-D3(BJ)": {"parts": [{"part": "Ge", "count": 1, "Hirshfeld_charge_e": 0.65, "Hirshfeld_spin": 0.01}, {"part": "NH2", "count": 2, "distances_Å": {"Ge–N": 1.865}, "Hirshfeld_charge_e": 0.18, "Hirshfeld_spin": 0.49}, {"part": "NH2", "count": 2, "distances_Å": {"Ge–N": 1.772}, "Hirshfeld_charge_e": 0.0, "Hirshfeld_spin": 0.0}], "angles_degrees": {"N–Ge–N": [85, 108, 113, 123]}, "zero_point_energy_eV": 2.783, "atoms_Å": "Ge 0.000 0.000 0.000; N -0.824 -0.108 -1.670; H -1.745 -0.527 -1.759; H -0.600 0.512 -2.441; N 1.708 0.404 -0.244; H 2.123 0.377 -1.163; H 2.377 0.250 0.495; N -1.076 1.501 0.263; H -2.069 1.444 0.462; H -0.806 2.398 -0.129; N -0.529 -1.268 1.119; H -1.175 -1.066 1.866; H 0.075 -2.051 1.322"}}], "run_times": ["ωB97X-D3(BJ) relaxations of a neutral species, with its vibrations, and its single points in four functionals and with spin–orbit coupling, and its ions at that structure, its Hartree–Fock orbitals and its dipole in small fields, in PySCF, 3 runs (3 to 13 atoms): 36 to 658 s each on 4 vCPUs (AMD EPYC).", "CCSD(T) in a quadruple-zeta basis, in PySCF, 9 runs (10 to 13 atoms): 92 to 1,808 s each on 16 vCPUs (AMD EPYC, Intel Xeon).", "search over the ions' shapes, conformers and spins, with the learned potential OrbMol-v2, 3 runs (3 to 13 atoms): 16 to 74 s each on 4 vCPUs (AMD EPYC).", "ωB97X-D3(BJ) relaxations of a cation, with its vibrations, and its single points in four functionals and with spin–orbit coupling, in PySCF, 3 runs (3 to 13 atoms): 22 to 1,098 s each on 4 vCPUs (AMD EPYC).", "ωB97X-D3(BJ) relaxations of an anion, in PySCF (13 atoms): 544 s on 4 vCPUs (AMD EPYC).", "ωB97X-D3(BJ) relaxations of an anion, with its vibrations, and its single points in four functionals and with spin–orbit coupling, in PySCF, 2 runs (3 to 10 atoms): 26 to 708 s each on 4 vCPUs (AMD EPYC).", "CCSD(T) in a quadruple-zeta basis, in PySCF, 3 runs (3 atoms): 9 to 10 s each on 4 vCPUs (AMD EPYC)."]}